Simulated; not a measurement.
{"formula": "Na2AgCdBr6", "space_group": "P1", "property": "electric field gradients and quadrupole couplings", "method": {"name": "r²SCAN+rVV10", "program": "dft", "known_error": "In our tests on 74 crystals, none a known magnet or with a U, 83 quadrupole couplings lay typically 10% from the measured ones, but small ones can be far off, and in four salts with nearly degenerate d orbitals Fe's Mössbauer splittings were mostly 1.6 to 3 times too large."}, "notes": ["The gradients are for atoms at rest. Vzz is the tensor's principal value of largest size. A coupling is the size of eQVzz/h, for the isotope's tabulated quadrupole moment Q (Stone, IAEA, INDC(NDS)-0833, 2021). A site's number counts its element's sites in the structure's order.", "The gradients are those of the magnetic state, whose order, uneven filling of the orbitals or slight distortion can give a site a gradient or an asymmetry that the structure's symmetry forbids. Where it makes a site's atoms differ, the largest is given. An NQR line leaves out the hyperfine field of that order, which would split it.", "The remaining notes are on the crystal's structure and ground state.", "r²SCAN+rVV10 can choose the wrong magnetic order, or give one to a crystal that really has none."], "caution": "The crystal's structure or ground state is in some doubt; see the notes after the results.", "structure": {"cell": {"a": 7.021, "b": 7.063, "c": 7.459, "alpha": 62.04, "beta": 89.67, "gamma": 63.16}, "sites": [["Na", "1a", 0, 0, 0], ["Na", "1a", 0.4946, 0.0119, 0.5042], ["Ag", "1a", 0.1915, 0.6078, 0.5815], ["Cd", "1a", 0.6913, 0.6092, 0.0884], ["Br", "1a", 0.0833, 0.4897, 0.3256], ["Br", "1a", 0.2991, 0.7531, 0.8097], ["Br", "1a", 0.4135, 0.7697, 0.319], ["Br", "1a", 0.5818, 0.0849, 0.84], ["Br", "1a", 0.7948, 0.1418, 0.2985], ["Br", "1a", 0.9209, 0.5033, 0.7967]], "relaxed_in": "r²SCAN+rVV10", "starting_structure": "a calculated one from the Alexandria database"}, "values": {"sites": {"Na1": {"Vzz_1e21_V_per_m2": 0.27, "asymmetry": 0.31, "isotope": "23Na", "quadrupole_coupling_size_MHz": 0.678, "highest_NQR_line_MHz": 0.344}, "Na2": {"Vzz_1e21_V_per_m2": 0.41, "asymmetry": 0.42, "isotope": "23Na", "quadrupole_coupling_size_MHz": 1.03, "highest_NQR_line_MHz": 0.53}, "Ag": {"Vzz_1e21_V_per_m2": -5.68, "asymmetry": 0.03}, "Cd": {"Vzz_1e21_V_per_m2": -9.71, "asymmetry": 0.14}, "Br1": {"Vzz_1e21_V_per_m2": 31.5, "asymmetry": 0.44, "Vzz_axis": "towards a neighbouring Ag", "isotope": "79Br", "quadrupole_coupling_size_MHz": 235, "highest_NQR_line_MHz": 121}, "Br2": {"Vzz_1e21_V_per_m2": 32.2, "asymmetry": 0.31, "Vzz_axis": "towards a neighbouring Ag", "isotope": "79Br", "quadrupole_coupling_size_MHz": 240, "highest_NQR_line_MHz": 122}, "Br3": {"Vzz_1e21_V_per_m2": 29.8, "asymmetry": 0.3, "Vzz_axis": "towards a neighbouring Ag", "isotope": "79Br", "quadrupole_coupling_size_MHz": 222, "highest_NQR_line_MHz": 113}, "Br4": {"Vzz_1e21_V_per_m2": 23.2, "asymmetry": 0.28, "Vzz_axis": "towards a neighbouring Cd", "isotope": "79Br", "quadrupole_coupling_size_MHz": 173, "highest_NQR_line_MHz": 87.7}, "Br5": {"Vzz_1e21_V_per_m2": 24.3, "asymmetry": 0.29, "Vzz_axis": "towards a neighbouring Cd", "isotope": "79Br", "quadrupole_coupling_size_MHz": 182, "highest_NQR_line_MHz": 92.1}, "Br6": {"Vzz_1e21_V_per_m2": 32.2, "asymmetry": 0.24, "Vzz_axis": "towards a neighbouring Ag", "isotope": "79Br", "quadrupole_coupling_size_MHz": 241, "highest_NQR_line_MHz": 122}}}, "ground_state": {"method": "r²SCAN+rVV10", "program": "dft", "energy_above_hull_meV_per_atom": 57, "magnetic_order": "antiferromagnetic"}, "notes_on_the_results": {"notes": ["By Löwdin's projections, Br1's p orbital along the axis of Vzz holds 1.70 electrons, and the two across it 1.93 each on average; Br2's p orbital along the axis of Vzz holds 1.69 electrons, and the two across it 1.94 each on average; Br6's p orbital along the axis of Vzz holds 1.69 electrons, and the two across it 1.94 each on average. These counts move charge from anions to cations, so they compare only between sites with like neighbours, and to about 0.03 electron. In our tests such counts followed large changes of a gradient, but not always those of about 10%.", "The remaining notes are on the crystal's structure and ground state.", "In r²SCAN+rVV10, a gap as narrow as this crystal's is often half the real one, or less."]}, "run_times": {"this_property": ["r²SCAN+rVV10 single point with electric field gradients (20 atoms, 72 k-points, spin-polarised): 1.7 min on 16 vCPUs (Intel Xeon).", "r²SCAN+rVV10 single point (20 atoms, 72 k-points, spin-polarised): 1.9 min on 16 vCPUs (Intel Xeon).", "Together these used 57 vCPU-minutes."]}}